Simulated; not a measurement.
{"formula": "K3La2AcTe6", "space_group": "C2/m", "property": "spin–orbit splittings at the band edges", "method": {"name": "r²SCAN with spin–orbit coupling", "program": "dft", "known_error": "In our tests on 11 semiconductors with no atom heavier than tellurium, r²SCAN's split-off energies were typically 5% under the measured ones (in Carrier and Wei, arXiv:cond-mat/0403409), while its gaps are usually too narrow, and its spin splittings have had only one test against measurement (Sakano et al., arXiv:1205.3005)."}, "notes": ["The bands, and so the gap, were made self-consistent with spin–orbit coupling, with no atom moved.", "The crystal has an inversion, which with time reversal keeps every level twofold, so no band's spins are split.", "Coordinates of k are in the reciprocal axes of the conventional cell.", "The remaining notes are on the crystal's structure and ground state.", "The gap in r²SCAN+rVV10 is typically 20 to 30% too narrow, by our tests.", "With spin–orbit coupling a gap in r²SCAN+rVV10 is usually too narrow, so it needn't be nearer the real one than the gap without."], "values": {"r²SCAN_gap_without_the_coupling_eV": 2.03, "r²SCAN_gap_with_the_coupling_eV": 1.77, "valence_top_at": "Γ", "conduction_bottom_at": "zone-boundary point k = (0, 1, 0)", "valence_spin_splitting_meV": 0, "valence_spin_splitting_coefficient_α_eV_Å": 0, "conduction_spin_splitting_meV": 0, "conduction_spin_splitting_coefficient_α_eV_Å": 0}, "structure": {"cell": {"a": 8.194, "b": 14.192, "c": 8.533, "beta": 108.68}, "sites": [["K", "2a", 0, 0, 0], ["K", "4g", 0, 0.3351, 0], ["La", "4h", 0, 0.1669, 0.5], ["Ac", "2d", 0, 0.5, 0.5], ["Te", "4i", 0.2337, 0, 0.7227], ["Te", "8j", 0.2447, 0.3298, 0.7231]], "relaxed_in": "r²SCAN+rVV10", "starting_structure": "a calculated one from the Alexandria database"}, "ground_state": {"method": "r²SCAN+rVV10", "program": "dft", "energy_above_hull_meV_per_atom": 2, "magnetic_order": "none"}, "notes_on_the_results": {"notes": ["Without the coupling, the valence edge at Γ has three levels within 177 meV. With it, the second pair of levels there lies 133 meV lower than the first, and the third 854 meV lower. The closest fit to one threefold level has a split-off energy of 773 meV. That doesn't count as a value, since without the coupling another level lies 625 meV lower, and the coupling here may be strong enough to mingle the two.", "Without the coupling, the conduction edge isn't a threefold level that lies clear of the other bands, so it gets no split-off energy."]}, "run_times": {"this_property": ["r²SCAN single point (12 atoms, 3×3×3 k-mesh): 31 s on 4 vCPUs (Intel Xeon).", "r²SCAN single point (12 atoms, 100 k-points): 17 s on 16 vCPUs (Intel Xeon).", "r²SCAN single point with band energies, 2 runs (12 atoms, 3×3×3 k-mesh): 12 s (bands at 75 k-points) and 14 s (bands at 72 k-points) on 16 vCPUs (AMD EPYC).", "r²SCAN single point with band energies (12 atoms, 3×3×3 k-mesh, bands at 27 k-points): 56 s on 4 vCPUs (Intel Xeon).", "r²SCAN+SOC single point with band energies (12 atoms, 3×3×3 k-mesh, with a search for the band edges over many further k-points): 10 min on 16 vCPUs (AMD EPYC).", "Together these used 3.0 vCPU-hours."]}}